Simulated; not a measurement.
{"formula": "Mn4GaAl3", "space_group": "Pmmm", "property": "magnetic ground state among collinear orders", "method": {"name": "r²SCAN", "program": "dft", "known_error": "On metals of V to Ni other than oxides and halides in our tests, it told rightly whether a magnet has a net moment or is an antiferromagnet in 82 of 96, made strong magnets' net moments 14% too large on average, and gave moments to 13 of 22 that have no magnetic order. Its competing phases and elements may have used one too. Put on one zero, their energies agreed within 0.13 meV per atom in nine of ten, but about one magnetic run in fifty ended in another state."}, "notes": ["The moments are spins alone, and a site's is that within a sphere whose radius is about 0.4 of its atom's shortest bond.", "A label such as Mn1 counts that element's sites, in the structure's order.", "r²SCAN can give a metal moments that are too large, or that the real one lacks, and can choose the wrong order.", "r²SCAN's large moments on Mn made several metals' volumes over 5% too large in our tests."], "caution": "Some of these results are doubtful; see the notes after them.", "values": {"magnetic_order": "antiferromagnetic", "kind_of_order_is_decided_in_this_method": true, "net_moment_μB_per_formula_unit": 0.0, "site_moments_μB": {"Mn1": [3.31, -3.31], "Mn2": [3.17, -3.17], "Mn3": [3.24, -3.24]}, "list_of_orders": [{"order": "the ground state's order (spins opposed in none of the Mn1–Mn3 pairs at 2.70 Å, none of the Mn2–Mn3 pairs at 2.70 Å and all of the Mn1–Mn1 pairs at 3.67 Å)", "energy_meV_per_magnetic_atom": -23}, {"order": "parallel spins", "energy_meV_per_magnetic_atom": 0}, {"order": "spins opposed in half of the Mn1–Mn3 pairs at 2.70 Å, none of the Mn2–Mn3 pairs at 2.70 Å and none of the Mn1–Mn1 pairs at 3.67 Å", "energy_meV_per_magnetic_atom": 15.1}, {"order": "spins opposed in all of the Mn1–Mn3 pairs at 2.70 Å, none of the Mn2–Mn3 pairs at 2.70 Å and none of the Mn1–Mn1 pairs at 3.67 Å", "energy_meV_per_magnetic_atom": 30}]}, "structure": {"cell": {"a": 3.614, "b": 3.927, "c": 7.858}, "sites": [["Mn", "1a", 0, 0, 0], ["Mn", "1c", 0, 0, 0.5], ["Mn", "2r", 0, 0.5, 0.2491], ["Ga", "1f", 0.5, 0.5, 0], ["Al", "1h", 0.5, 0.5, 0.5], ["Al", "2s", 0.5, 0, 0.252]], "relaxed_in": "r²SCAN", "starting_structure": "a calculated one from the Alexandria database"}, "ground_state": {"method": "r²SCAN", "program": "dft", "energy_above_hull_meV_per_atom": 0}, "notes_on_the_results": {"notes": ["By their coarse meshes of k-points, the list's energies can be several meV off.", "Spins are parallel out to 2.78 Å, and opposed in all of the Mn1–Mn1 pairs at 3.61 Å and in all of the Mn2–Mn2 pairs at 3.61 Å. The spins form alternating (100) layers, 3.6 Å apart.", "This is the lowest state found from 25 collinear starts. The list's distances and energies, per Mn, are from rougher runs with fewer k-points, on the structure relaxed from parallel spins. With the two compared states relaxed and with the full k-points, this state lies 51 meV per Mn below parallel spins. The list leaves out further states, from +22 up.", "This order ends lower than in the list, after a relaxation that strains the crystal by up to 2.9%."]}}